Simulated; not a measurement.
{"formula": "Ta2Pd9Al", "space_group": "P4/mmm", "property": "electric field gradients and quadrupole couplings", "method": {"name": "r²SCAN", "program": "our DFT code", "known_error": "In our tests on 74 crystals, 83 quadrupole couplings of various elements lay typically 10% from the measured ones, and within 25% four times in five, though small ones can be far off."}, "notes": ["The gradients are for atoms at rest. Vzz is the tensor's principal value of largest size. A coupling is the size of eQVzz/h, for the isotope's tabulated quadrupole moment Q (Stone, IAEA, INDC(NDS)-0833, 2021). A site's number counts its element's sites in the structure's order.", "Spin–orbit coupling is left out, which can move the gradients at and beside Ta. In our tests it moved some heavy elements' by next to nothing, and Bi's in Bi₂Se₃ by over half."], "caution": "Some of these results are doubtful; see the notes after them.", "values": {"sites": {"Ta": {"Vzz_1e21_V_per_m2": 1.33, "asymmetry": 0.0, "isotope": "181Ta", "quadrupole_coupling_size_MHz": 102, "highest_NQR_line_MHz": 21.8}, "Pd1": {"Vzz_1e21_V_per_m2": -6.56, "asymmetry": 0.0, "isotope": "105Pd", "quadrupole_coupling_size_MHz": 105, "highest_NQR_line_MHz": 31.4}, "Pd2": {"Vzz_1e21_V_per_m2": -7.03, "asymmetry": 0.01, "isotope": "105Pd", "quadrupole_coupling_size_MHz": 112, "highest_NQR_line_MHz": 33.7}, "Pd3": {"Vzz_1e21_V_per_m2": -7.48, "asymmetry": 0.0, "isotope": "105Pd", "quadrupole_coupling_size_MHz": 119, "highest_NQR_line_MHz": 35.8}, "Pd4": {"Vzz_1e21_V_per_m2": -7.92, "asymmetry": 0.14, "isotope": "105Pd", "quadrupole_coupling_size_MHz": 126, "highest_NQR_line_MHz": 37.7}, "Al": {"Vzz_1e21_V_per_m2": -0.05, "asymmetry": 0.0, "Vzz_axis": "along c", "isotope": "27Al", "quadrupole_coupling_size_MHz": 0.178, "highest_NQR_line_MHz": 0.053}}}, "structure": {"cell": {"a": 3.914, "c": 11.754}, "sites": [["Ta", "2g", 0, 0, 0.3266], ["Pd", "1c", 0.5, 0.5, 0], ["Pd", "2e", 0, 0.5, 0.5], ["Pd", "2h", 0.5, 0.5, 0.335], ["Pd", "4i", 0, 0.5, 0.1679], ["Al", "1a", 0, 0, 0]], "relaxed_in": "r²SCAN", "starting_structure": "a calculated one from the Alexandria database"}, "ground_state": {"method": "r²SCAN", "program": "our DFT code", "energy_above_hull_meV_per_atom": 49, "magnetic_order": "none"}, "notes_on_the_results": {"notes": ["At Al, a coarser mesh of k-points changes the gradient by 32%.", "By Löwdin's projections, Al's p orbital along the axis of Vzz holds 0.77 electrons, and the two across it 0.71 each on average. These counts move charge from anions to cations, so they compare only between sites with like neighbours, and to about 0.03 electron. In our tests an imbalance of under 0.2 electron followed the gradient poorly.", "The gradient at Pd1, Pd2, Pd3 and Pd4 is what is left of large parts that cancel. In our repeats of gradients over 0.3 × 10²¹ V/m² that passed our other checks, our DFT code's and VASP's sizes differed by over a quarter at 3 of 36 sites of Pd and 12 of 55 of Pt.", "At Ta, Pd1, Pd2, Pd3 and Pd4, a coarser mesh of k-points may change the gradient by up to a quarter, or by 0.04 × 10²¹ V/m² where it is small."]}, "run_times": {"this_property": ["Our DFT code, r²SCAN single point with electric field gradients (12 atoms, 1,024 k-points): 20 s on 16 vCPUs (Intel Xeon).", "Our DFT code, r²SCAN single point with electric field gradients (12 atoms, 486 k-points): 40 s on 4 vCPUs (Intel Xeon).", "Our DFT code, r²SCAN single point (12 atoms, 486 k-points): 57 s on 4 vCPUs (Intel Xeon).", "Together these used 12 vCPU-minutes."]}}